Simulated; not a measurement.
{"formula": "ScRh6Ga5", "space_group": "Cmmm", "property": "orbital make-up of the electronic states", "method": {"name": "r²SCAN, with Löwdin's projections of the states", "program": "our DFT code", "known_error": "In our tests on 61 crystals, our DFT code and VASP agreed within 0.05 eV on a centre and 1 point on a share nine times in ten, but another choice of orbitals often changes a share by 10 to 60% of itself, and typically moves a centre by 0.1 eV, or by 0.3 for an early metal's d and 0.7 for a metal's p."}, "notes": ["Our DFT code projects the states on free atoms' orbitals, made orthogonal by Löwdin's method, and our own script averages over energy, so counts and shares are approximate.", "A shell's centre is the mean energy of the middle 80% of its filled states, over all its element's atoms, and its marks are the means around their 10% and 90% points. Its count includes its share of the bonds, so a formally empty shell has one too.", "Energies are from the Fermi level, and states are counted down to −12 eV, or −17 for Sc 3d, Ga 4s and Ga 4p. A shell may have gaps between its marks, so its centre is a mean and needn't be a level. Weight in a distant band can pull a mark far out, and the centre too.", "Densities of states are of both spins, and are converged to about 5%, except beside narrow peaks and in dips. Those at the Fermi level are averaged over about 0.1 eV, so beside a steep edge they take in its tail.", "The rest of the states lies in shells that aren't named, such as most elements' outer s, or in no orbital, as between the atoms. Most metals' empty p shells aren't projected on, so their neighbours' counts and shares take in part of that weight.", "The d shell of Sc is wide enough to take in part of the neighbours' states, so its weight in the filled states and at the Fermi level can be too high."], "values": {"filled_shells": {"Sc 3d": {"electrons_per_atom": 1.8, "centre_eV": -3.42, "lower_mark_eV": -6.4, "upper_mark_eV": -1.2}, "Rh 4d": {"electrons_per_atom": 8.4, "centre_eV": -3.24, "lower_mark_eV": -5.5, "upper_mark_eV": -1.7}, "Ga 4s": {"electrons_per_atom": 1.0, "centre_eV": -8.14, "lower_mark_eV": -10.1, "upper_mark_eV": -4.6}, "Ga 4p": {"electrons_per_atom": 2.1, "centre_eV": -4.61, "lower_mark_eV": -8.4, "upper_mark_eV": -1.7}}, "states_at_the_fermi_level_per_eV_per_atom": 0.31, "mean_states_per_eV_per_atom_in_ranges_from_the_fermi_level": {"−1.5 to 0 eV": 0.25, "−0.3 to 0 eV": 0.21, "0 to 0.3 eV": 0.47, "0 to 1.5 eV": 0.48}, "shares_at_the_fermi_level_percent": {"Rh 4d": 64, "Ga 4p": 23, "Sc 3d": 6, "Ga 4s": 2, "the rest": 5}, "states_at_the_fermi_level_per_eV_per_atom_of_its_element": {"Sc 3d": 0.22, "Rh 4d": 0.4, "Ga 4s": 0.013, "Ga 4p": 0.17}}, "structure": {"cell": {"a": 4.285, "b": 12.842, "c": 6.076}, "sites": [["Sc", "2a", 0, 0, 0], ["Rh", "4l", 0, 0.5, 0.2618], ["Rh", "8n", 0, 0.1709, 0.254], ["Ga", "2d", 0, 0, 0.5], ["Ga", "4i", 0, 0.3361, 0], ["Ga", "4j", 0, 0.3347, 0.5]], "relaxed_in": "r²SCAN", "starting_structure": "a calculated one from the Alexandria database"}, "ground_state": {"method": "r²SCAN", "program": "our DFT code", "energy_above_hull_meV_per_atom": 0, "magnetic_order": "none"}, "notes_on_the_results": {"notes": ["Within 1.5 eV of the Fermi level the density of states, per eV and atom and averaged over about 0.1 eV, is highest (0.72) at +0.35 eV. It stays above half of that from +0.03 to +1.23 eV. Within 1.5 eV of the Fermi level it is lowest (0.15) at −0.40 eV."]}, "run_times": {"this_property": ["Our DFT code, r²SCAN single point with density of states (12 atoms, 486 k-points, 2,816-point k-mesh for the density of states): 46 s on 16 vCPUs (AMD EPYC)."]}}